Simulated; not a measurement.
{"step": "Co(CH2CHCH2)(CO)2* → Co(CO)2* + CH2CHCH2*", "face": "Co(0001)", "about": "Part of a network of reactions for the thermal atomic layer deposition of Co on itself. The slab was cut from the crystal at rev-vdW-DF2's lattice (a = 2.478, c = 4.003 Å), and is 6.0 Å thick, with its lowest 50% of atoms held. It's a magnet in rev-vdW-DF2, with up to 1.7 μB on an atom, and the learned potentials that proposed its structures take no spin. In rev-vdW-DF2's tests of this slab with Cl, CO and an adatom, a finer k-mesh than the energies' moved an energy of adsorption by up to 0.02 eV (1.2%), a wider cell (where the site was the same) by 0.01 eV (0.7%), and more held layers by 0.02 eV (0.9%), where the percentages are of those energies' mean size. r²SCAN+rVV10 makes the clean slab a stronger magnet than rev-vdW-DF2 does (1.80 μB an atom against 1.67), and can stand apart on it: counted from CH₄ and H₂, it puts a C atom 0.67 eV higher, against at most 0.13 on the pure metals without spin.", "method": "Plane-wave PAW DFT in our DFT code. rev-vdW-DF2 made the structures and vibrations, from starts that learned potentials proposed, and r²SCAN+rVV10, optB88-vdW and RPBE are single points on those structures. optB88-vdW is close kin to rev-vdW-DF2, so their agreement shows little, and RPBE has no dispersion, so it binds large fragments too weakly. A star marks what is adsorbed. Each fragment is alone in its cell on a clean face, where a film that grows is crowded and rough. Energies are electronic, with no zero-point energy unless they say so. The slab is Co64, with its lowest 32 atoms held, in a cell of 0.85 nm² by 22.5 Å, with a dipole correction. Its k-mesh is 2×2 shifted for structures and 3×3 shifted for energies, which are extrapolated from a Gaussian smearing of 0.2 eV. Each energy had a search for lower electronic states. rev-vdW-DF2's also tested for a magnet, and the other methods have spin only where it found one. Wavenumbers are with the slab held still, so by the reduced mass the stretch of a bond to one of its atoms is too low, by up to about half where that atom is much the lighter. Reactants and products are each at their lowest found, and apart, from runs that aren't among those timed here. Atoms count as bonded within 1.22 times the sum of their covalent radii plus 0.1 Å, and hollows of different stacking aren't told apart.", "search": "The learned potential PET-MAD began 32 scans, and refined the lowest, which it also tried at 24 other places. Another learned potential climbed from 32 copies of the lowest tops. DFT tried 3 of the lowest paths, and a lower one may exist. Moves between sites and conformers are taken to be faster than the step. One calculator jumped between all these structures, which is the likely cause of any warning on its trajectory's energy.", "known_errors": ["Against 15 barriers of small molecules on Ru, Rh, Ir and NiAl, derived from measurements (three are those of functionals that match molecular beams, one of them RPBE), the mean absolute error was 0.41 eV (46% of the mean size) in rev-vdW-DF2, 0.50 (55%) in r²SCAN+rVV10, 0.35 (39%) in optB88-vdW and 0.16 (18%) in RPBE. On average rev-vdW-DF2 put the 7 from the gas 0.56 eV (77%) too low, the 5 splittings on the surface 0.29 eV (31%) too low and the 3 recombinations 0.28 eV (22%) too high. In rev-vdW-DF2, 29 differences between them of over 0.2 eV (0.87 on average) were 58% off, and 86% had the right sign. So rev-vdW-DF2 missed our pass mark (0.2 eV and 25%, with differences under 50% off and 85% right in sign). RPBE met it. Trends between faces are barely tested. No measured case had a halogen, a precursor or a large ligand, or was on Mo or a silicide.", "In all 26 whole reactions that were checked against tabulated enthalpies (of metal halides, carbonyls and RuO₄), all four methods put the way from the gaseous precursor to the film too far uphill, by a mean 1.6 to 1.9 eV a molecule (47% to 57% of the mean size). Their spread doesn't show this error, and how it's shared among the steps is unknown.", "A random 162 steps were searched again on PET-MAD alone, about three times as hard and from another seed. In rev-vdW-DF2 its top was over 0.1 eV lower (about 14% of a typical barrier) in 24, and that much higher in 11. Only 10 of the lower ones were converged saddles that lead to the products, and those were at most 0.5 eV lower.", "As a test of the program alone, VASP made r²SCAN+rVV10 single points on the same structures for 1099 steps of smaller fragments without spin. Its barriers differed from our DFT code's by a mean 0.004 eV (0.6% of their mean size), and by at most 0.03."], "outcome": "The top is a saddle that was converged on DFT's forces, with a negative curvature along its mode. DFT relaxations from its two sides gave the structures before and after it. Those could stop at 0.05 eV/Å, so either may be a shelf and no true minimum.", "top_above_the_reactants_eV": {"rev-vdW-DF2": 0.38, "r²SCAN+rVV10": 0.37, "optB88-vdW": 0.49, "RPBE": 0.69, "range": "0.32 eV, 66% of their mean size (0.12 eV without RPBE)"}, "reaction_energy_eV": {"rev-vdW-DF2": -0.18, "r²SCAN+rVV10": -0.41, "optB88-vdW": -0.11, "RPBE": -0.09, "range": "0.32 eV, 162% of their mean size (0.30 eV without RPBE)", "signs": "agree"}, "rates": {"about": "By transition-state theory, at kT/h over the highest in free energy of the top and the two sides, with no tunnelling, diffusion or count of equivalent paths. Where two fragments meet, a constant is per site, and is to be multiplied by both coverages. The adsorbate's atoms vibrate harmonically on a rigid slab, with imaginary modes and those under 50 cm⁻¹ raised to that, which understates the entropy of what is loosely bound.", "°C": [200, 300, 400], "forward": {"rev-vdW-DF2_zero_point_change_to_the_top_eV": -0.07, "rev-vdW-DF2_prefactor_over_the_top_at_300_°C_per_s": "3.7e+12", "log10_rate_constant_per_s": {"rev-vdW-DF2": [9.2, 9.8, 10.2], "r²SCAN+rVV10": [9.3, 9.9, 10.3], "optB88-vdW": [8.0, 8.8, 9.4], "RPBE": [5.9, 7.1, 7.9], "range": [3.4, 2.8, 2.4], "range_without_RPBE": [1.3, 1.1, 0.9]}}, "backward": {"rev-vdW-DF2_zero_point_change_to_the_top_eV": -0.05, "rev-vdW-DF2_prefactor_over_the_top_at_300_°C_per_s": "5.8e+12", "log10_rate_constant_per_s": {"rev-vdW-DF2": [7.2, 8.2, 8.9], "r²SCAN+rVV10": [4.9, 6.3, 7.3], "optB88-vdW": [6.8, 7.9, 8.6], "RPBE": [5.0, 6.4, 7.3], "range": [2.3, 1.9, 1.6], "range_without_RPBE": [2.3, 1.9, 1.6]}}}, "in_rev-vdW-DF2": {"apart": {"Co(CH2CHCH2)(CO)2*": "Co to 3 Co; C to 3 Co (×2); C to 1 Co", "Co(CO)2*": "Co to 3 Co; C to 1 Co; C to 3 Co", "CH2CHCH2*": "C to 3 Co (×2); C to 1 Co"}, "along_the_path": {"before": {"eV_against_the_top_on_the_structures_mesh": -0.11, "parting_Co1–C2_Å": 2.0, "bonded": "Co to 4 Co; C to 1 Co; C to 3 Co (×3)"}, "top": {"eV_against_the_top_on_the_structures_mesh": 0.0, "parting_Co1–C2_Å": 2.19, "bonded": "Co to 3 Co; C to 2 Co (×2); C to 1 Co; C to 3 Co (×2)"}, "after": {"eV_against_the_top_on_the_structures_mesh": -0.42, "parting_Co1–C2_Å": 3.4, "bonded": "Co to 4 Co; C to 2 Co; C to 1 Co; C to 3 Co (×3)"}}, "at_the_top": {"bonds_to_the_slab_Å": {"Co1–Co(s)": [2.29, 2.38, 2.44], "C2–Co(s)": [2.19, 2.25], "C5–Co(s)": [2.03], "C7–Co(s)": [2.06, 2.28], "C10–Co(s)": [1.88, 1.95, 1.99], "C12–Co(s)": [1.99, 2.06, 2.15]}, "own_bonds_Å": {"Co1–C2": 2.19, "C2–C5": 1.47, "C5–C7": 1.46, "Co1–C10": 2.26, "Co1–O11": 1.99, "C10–O11": 1.25, "Co1–C12": 1.88, "C12–O13": 1.22}, "bader_charge_e": -1.36, "bader_charges_e": {"Co1": 0.57, "C2": -0.29, "C5": -0.1, "C7": -0.27, "C10": 0.34, "O11": -1.09, "C12": 0.4, "O13": -1.06}, "work_function_eV": {"clean": 5.21, "with_it": 4.78}, "d_band_centre_of_the_bonded_atoms_when_clean_eV": -1.39, "moment_of_the_cell_μB": {"clean": 106.89, "with_it": 104.54}, "largest_move_of_a_slab_atom_Å": 0.23, "wavenumbers_cm-1": "53i 62 84 110 131 144 157 210 217 263 269 282 305 322 329 358 370 449 455 496 673 702 829 912 955 994 1093 1111 1144 1296 1339 1362 1403 1559 2524 2555 2688 2944 3040", "structure_Å": "Co1 0.00 0.00 1.90; C2 -1.14 1.87 1.93; H3 -2.25 1.64 1.86; H4 -0.83 1.36 2.90; C5 -0.93 3.33 2.00; H6 -0.06 3.69 2.56; C7 -2.04 4.25 1.75; H8 -1.95 5.24 2.22; H9 -3.05 3.81 1.97; C10 -1.04 -1.92 1.32; O11 -0.90 -1.66 2.54; C12 1.66 0.82 1.56; O13 2.30 1.19 2.53; Co(s) -1.03 -0.52 -0.09; Co(s) 1.54 -0.49 0.07; Co(s) 0.21 1.69 0.23; Co(s) -2.24 1.60 -0.01; Co(s) -0.96 3.85 0.04; Co(s) -3.46 3.81 0.03; Co(s) 0.26 -2.63 0.06; Co(s) -2.23 -2.66 0.07; Co(s) 2.74 1.67 0.02"}}, "doubts": ["Some of these results are doubtful; see the notes after them."], "notes_on_the_results": {"doubts": ["Co(CH2CHCH2)(CO)2* changes the cell's moment by -2.1 μB in rev-vdW-DF2, but by +0.0 in r²SCAN+rVV10, so their magnetic states may differ.", "The top changes the cell's moment by -2.3 μB in rev-vdW-DF2, but by -0.2 in r²SCAN+rVV10, so their magnetic states may differ."]}, "run_times": ["a search for a fragment's poses with the learned potential PET-MAD (77 atoms): 861 s on 16 vCPUs (AMD EPYC).", "a search for a step's saddles with the learned potential PET-MAD (77 atoms): 2,450 s on 16 vCPUs (Intel Xeon).", "rev-vdW-DF2 search for a saddle and its ends in our DFT code, with the learned potential PET-MAD choosing the steps, 2 runs (77 atoms): 413 to 4,210 s each on 16 vCPUs (Intel Xeon).", "rev-vdW-DF2 relaxation of a slab in our DFT code (64 atoms): 82 s on 16 vCPUs (Intel Xeon).", "rev-vdW-DF2 single point on a slab in our DFT code, with a search for lower electronic states, 3 runs (64 to 77 atoms): 138 to 342 s each on 16 vCPUs (AMD EPYC, Intel Xeon).", "r²SCAN+rVV10 single point on a slab in our DFT code, with a search for lower electronic states, 2 runs (64 to 77 atoms): 241 to 335 s each on 16 vCPUs (AMD EPYC).", "optB88-vdW single point on a slab in our DFT code, with a search for lower electronic states, 2 runs (64 to 77 atoms): 277 to 1,454 s each on 16 vCPUs (Intel Xeon).", "RPBE single point on a slab in our DFT code, with a search for lower electronic states, 2 runs (64 to 77 atoms): 124 to 458 s each on 16 vCPUs (AMD EPYC, Intel Xeon).", "searches for saddles and their ends with a learned potential, and not DFT (77 atoms): 28 s on one shared H100.", "rev-vdW-DF2 force constants of an adsorbate by finite differences in our DFT code, 3 runs (77 atoms): 1,056 to 1,343 s each on 16 vCPUs (Intel Xeon)."]}